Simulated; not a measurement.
{"material": "amorphous Be₀.₈Ti₀.₂O₁.₀₃N₀.₁₁ on GaN", "family": "amorphous insulators on GaN and silicon carbide", "design": {"channel": "GaN", "host": "Be", "guest": "Ti", "share": 0.2, "nitrogen": 0.1}, "what": "one periodic stack of amorphous Be₀.₈Ti₀.₂O₁.₀₃N₀.₁₁ and GaN(0001), with two interfaces", "formula": "Be52Ga120Ti13H18N128O75", "method": "Quenched from the melt with the learned potential PET-MAD, and partly relaxed in r²SCAN with the channel's inner planes held. The barriers use this stack's line-up, HSE06 edges for the channel, and dielectric-dependent PBE0 edges for the vibrating glass. The channel is two mirrored halves, whose backs are capped with hydrogen and face each other across a gap.", "check_against_measurements": {"summary": "Barriers for holes were compared with 18 photoemission values from three groups, mostly of simple oxides on GaN. A change of insulator within one group's values was 0.63 eV off, against 1.03 eV for predicting no change, but among the metal oxides alone it was hardly better than predicting no change. Barriers for electrons failed the same check (1.6 eV off, no better than no change), and oxynitrides, the interface's own dipole and the other properties are unchecked.", "properties": {"barrier for holes": {"bar": "missed, with an error in a change of 0.63 eV, where 0.5 was allowed and predicting no change gives 1.03", "least_change_taken_as_resolved": "0.65 eV"}}, "failed": {"barrier for electrons": "an error in a change of 1.63 eV, against a bar of 0.50 and 1.60 for predicting no change"}}, "known_limit": "Against 12 measured cases on GaN and SiC, ten of this method's conduction edges were within about 0.8 eV, as often high as low. MgO's was about 3 eV too low, and that of an oxide of Al and Ti 1.5 eV too high. So a change in the barrier for electrons between insulators was no better than predicting none.", "caveats": ["By our own rule, a cell is partly crystallised if its cations' strongest Bragg peak is over half a perfect crystal's. Glassy ones have 0.15 to 0.4 of it, and some lie between.", "The hybrid's gaps of these glasses can miss those of real films by about 2 eV either way. Silica's is 9.9 eV against a measured 8.9 (Afanas'ev and Stesmans, 2000), and MgO's barriers on GaN are 2.3 eV for holes and 0.1 for electrons, against a measured 1.2 and 2.8 (Supardan and colleagues, 2019)."], "quench_ps": 14.7, "partly_crystallised": false, "strongest_bragg_peak_of_the_cations": 0.169, "barriers_ev": {"electrons": 1.332, "holes": 1.111}, "r2scan_gap_at_one_k_point_ev": 2.329, "largest_force_left_ev_angstrom": 0.083, "structure_from_learned_potential": {"lattice_angstrom": [[9.567, 5.524, 0.0], [-9.567, 5.524, 0.0], [0.0, 0.0, 44.604]], "sites_fractional": [["Ga", 0.9996, 0.5013, 0.6267], ["Ga", 0.1647, 0.8364, 0.63], ["Ga", 0.9956, 0.9952, 0.6301], ["Ga", 0.1638, 0.3318, 0.6269], ["Ga", 0.3318, 0.668, 0.6265], ["Ga", 0.3323, 0.1693, 0.6276], ["Ga", 0.4998, 0.4999, 0.6271], ["Ga", 0.6642, 0.8319, 0.6302], ["Ga", 0.5019, 0.007, 0.6274], ["Ga", 0.6663, 0.3375, 0.6293], ["Ga", 0.8369, 0.6663, 0.6303], ["Ga", 0.8281, 0.1702, 0.6333], ["N", 0.1666, 0.6709, 0.6143], ["N", 0.3319, 0.0019, 0.6141], ["N", 0.1617, 0.1629, 0.6148], ["N", 0.3325, 0.4996, 0.6134], ["N", 0.5, 0.8368, 0.6149], ["N", 0.4977, 0.3337, 0.6135], ["N", 0.6698, 0.6674, 0.6154], ["N", 0.8299, 0.0026, 0.6173], ["N", 0.6691, 0.1715, 0.6143], ["N", 0.8341, 0.5023, 0.6137], ["N", 0.998, 0.8321, 0.6141], ["N", 0.9957, 0.3303, 0.6148], ["Ga", 0.1664, 0.6678, 0.5706], ["Ga", 0.3328, 0.9999, 0.5707], ["Ga", 0.1657, 0.1653, 0.5708], ["Ga", 0.3334, 0.4997, 0.57], ["Ga", 0.5007, 0.8343, 0.5708], ["Ga", 0.5002, 0.333, 0.5703], ["Ga", 0.6682, 0.6672, 0.5712], ["Ga", 0.8329, 0.0012, 0.5723], ["Ga", 0.6681, 0.1679, 0.5711], ["Ga", 0.833, 0.5006, 0.5706], ["Ga", 0.9996, 0.8328, 0.571], ["Ga", 0.9981, 0.3318, 0.571], ["N", 0.0, 0.5, 0.5565], ["N", 0.1667, 0.8333, 0.5565], ["N", 0.0, 0.0, 0.5565], ["N", 0.1667, 0.3333, 0.5565], ["N", 0.3333, 0.6667, 0.5565], ["N", 0.3333, 0.1667, 0.5565], ["N", 0.5, 0.5, 0.5565], ["N", 0.6667, 0.8333, 0.5565], ["N", 0.5, 0.0, 0.5565], ["N", 0.6667, 0.3333, 0.5565], ["N", 0.8333, 0.6667, 0.5565], ["N", 0.8333, 0.1667, 0.5565], ["Ga", 0.0, 0.5, 0.5126], ["Ga", 0.1667, 0.8333, 0.5126], ["Ga", 0.0, 0.0, 0.5126], ["Ga", 0.1667, 0.3333, 0.5126], ["Ga", 0.3333, 0.6667, 0.5126], ["Ga", 0.3333, 0.1667, 0.5126], ["Ga", 0.5, 0.5, 0.5126], ["Ga", 0.6667, 0.8333, 0.5126], ["Ga", 0.5, 0.0, 0.5126], ["Ga", 0.6667, 0.3333, 0.5126], ["Ga", 0.8333, 0.6667, 0.5126], ["Ga", 0.8333, 0.1667, 0.5126], ["N", 0.1667, 0.6667, 0.4982], ["N", 0.3333, 1.0, 0.4982], ["N", 0.1667, 0.1667, 0.4982], ["N", 0.3333, 0.5, 0.4982], ["N", 0.5, 0.8333, 0.4982], ["N", 0.5, 0.3333, 0.4982], ["N", 0.6667, 0.6667, 0.4982], ["N", 0.8333, 1.0, 0.4982], ["N", 0.6667, 0.1667, 0.4982], ["N", 0.8333, 0.5, 0.4982], ["N", 0.0, 0.8333, 0.4982], ["N", 1.0, 0.3333, 0.4982], ["Ga", 0.1667, 0.6667, 0.4544], ["Ga", 0.3333, 1.0, 0.4544], ["Ga", 0.1667, 0.1667, 0.4544], ["Ga", 0.3333, 0.5, 0.4544], ["Ga", 0.5, 0.8333, 0.4544], ["Ga", 0.5, 0.3333, 0.4544], ["Ga", 0.6667, 0.6667, 0.4544], ["Ga", 0.8333, 1.0, 0.4544], ["Ga", 0.6667, 0.1667, 0.4544], ["Ga", 0.8333, 0.5, 0.4544], ["Ga", 0.0, 0.8333, 0.4544], ["Ga", 1.0, 0.3333, 0.4544], ["N", 0.0, 0.5, 0.44], ["N", 0.1667, 0.8333, 0.44], ["N", 0.0, 0.0, 0.44], ["N", 0.1667, 0.3333, 0.44], ["N", 0.3333, 0.6667, 0.44], ["N", 0.3333, 0.1667, 0.44], ["N", 0.5, 0.5, 0.44], ["N", 0.6667, 0.8333, 0.44], ["N", 0.5, 0.0, 0.44], ["N", 0.6667, 0.3333, 0.44], ["N", 0.8333, 0.6667, 0.44], ["N", 0.8333, 0.1667, 0.44], ["Ga", 0.0, 0.5, 0.3961], ["Ga", 0.1667, 0.8333, 0.3961], ["Ga", 0.0, 0.0, 0.3961], ["Ga", 0.1667, 0.3333, 0.3961], ["Ga", 0.3333, 0.6667, 0.3961], ["Ga", 0.3333, 0.1667, 0.3961], ["Ga", 0.5, 0.5, 0.3961], ["Ga", 0.6667, 0.8333, 0.3961], ["Ga", 0.5, 0.0, 0.3961], ["Ga", 0.6667, 0.3333, 0.3961], ["Ga", 0.8333, 0.6667, 0.3961], ["Ga", 0.8333, 0.1667, 0.3961], ["N", 0.1667, 0.6667, 0.3818], ["N", 0.3333, 1.0, 0.3818], ["N", 0.1667, 0.1667, 0.3818], ["N", 0.3333, 0.5, 0.3818], ["N", 0.5, 0.8333, 0.3818], ["N", 0.5, 0.3333, 0.3818], ["N", 0.6667, 0.6667, 0.3818], ["N", 0.8333, 1.0, 0.3818], ["N", 0.6667, 0.1667, 0.3818], ["N", 0.8333, 0.5, 0.3818], ["N", 0.0, 0.8333, 0.3818], ["N", 1.0, 0.3333, 0.3818], ["H", 0.3333, 1.0, 0.3589], ["H", 0.1667, 0.1667, 0.3589], ["H", 0.3333, 0.5, 0.3589], ["H", 0.5, 0.8333, 0.3589], ["H", 0.6667, 0.6667, 0.3589], ["H", 0.6667, 0.1667, 0.3589], ["H", 0.8333, 0.5, 0.3589], ["H", 0.0, 0.8333, 0.3589], ["H", 1.0, 0.3333, 0.3589], ["Ga", 0.9931, 0.4899, 0.0021], ["Ga", 0.1699, 0.8309, 0.9994], ["Ga", 0.0148, 0.0238, 0.9992], ["Ga", 0.1618, 0.3167, 1.0], ["Ga", 0.3382, 0.6663, 0.0001], ["Ga", 0.3439, 0.167, 0.0023], ["Ga", 0.4966, 0.4957, 0.9975], ["Ga", 0.6712, 0.8351, 0.0001], ["Ga", 0.5035, 0.998, 0.0029], ["Ga", 0.6667, 0.3408, 0.9997], ["Ga", 0.842, 0.6678, 0.9963], ["Ga", 0.8345, 0.1638, 0.0003], ["N", 0.1654, 0.6608, 0.0134], ["N", 0.3331, 0.9937, 0.0154], ["N", 0.1827, 0.1674, 0.0179], ["N", 0.3285, 0.494, 0.0126], ["N", 0.503, 0.8297, 0.0158], ["N", 0.5041, 0.3388, 0.0157], ["N", 0.6702, 0.6644, 0.011], ["N", 0.8376, 0.0005, 0.0147], ["N", 0.6696, 0.1723, 0.0137], ["N", 0.8345, 0.5035, 0.0152], ["N", 0.0042, 0.8415, 0.0107], ["N", 1.0, 0.3288, 0.015], ["Ga", 0.1669, 0.6661, 0.0579], ["Ga", 0.3325, 0.9992, 0.0587], ["Ga", 0.1684, 0.1666, 0.0598], ["Ga", 0.3328, 0.4985, 0.0573], ["Ga", 0.5004, 0.8325, 0.0589], ["Ga", 0.5006, 0.3345, 0.0586], ["Ga", 0.6672, 0.6656, 0.0567], ["Ga", 0.834, 0.0, 0.0583], ["Ga", 0.6676, 0.1685, 0.058], ["Ga", 0.8329, 0.5007, 0.0584], ["Ga", 0.0003, 0.8348, 0.0567], ["Ga", 0.0002, 0.3326, 0.0586], ["N", 0.0, 0.5, 0.0726], ["N", 0.1667, 0.8333, 0.0726], ["N", 0.0, 0.0, 0.0726], ["N", 0.1667, 0.3333, 0.0726], ["N", 0.3333, 0.6667, 0.0726], ["N", 0.3333, 0.1667, 0.0726], ["N", 0.5, 0.5, 0.0726], ["N", 0.6667, 0.8333, 0.0726], ["N", 0.5, 0.0, 0.0726], ["N", 0.6667, 0.3333, 0.0726], ["N", 0.8333, 0.6667, 0.0726], ["N", 0.8333, 0.1667, 0.0726], ["Ga", 0.0, 0.5, 0.1165], ["Ga", 0.1667, 0.8333, 0.1165], ["Ga", 0.0, 0.0, 0.1165], ["Ga", 0.1667, 0.3333, 0.1165], ["Ga", 0.3333, 0.6667, 0.1165], ["Ga", 0.3333, 0.1667, 0.1165], ["Ga", 0.5, 0.5, 0.1165], ["Ga", 0.6667, 0.8333, 0.1165], ["Ga", 0.5, 0.0, 0.1165], ["Ga", 0.6667, 0.3333, 0.1165], ["Ga", 0.8333, 0.6667, 0.1165], ["Ga", 0.8333, 0.1667, 0.1165], ["N", 0.1667, 0.6667, 0.1308], ["N", 0.3333, 1.0, 0.1308], ["N", 0.1667, 0.1667, 0.1308], ["N", 0.3333, 0.5, 0.1308], ["N", 0.5, 0.8333, 0.1308], ["N", 0.5, 0.3333, 0.1308], ["N", 0.6667, 0.6667, 0.1308], ["N", 0.8333, 1.0, 0.1308], ["N", 0.6667, 0.1667, 0.1308], ["N", 0.8333, 0.5, 0.1308], ["N", 0.0, 0.8333, 0.1308], ["N", 1.0, 0.3333, 0.1308], ["Ga", 0.1667, 0.6667, 0.1747], ["Ga", 0.3333, 1.0, 0.1747], ["Ga", 0.1667, 0.1667, 0.1747], ["Ga", 0.3333, 0.5, 0.1747], ["Ga", 0.5, 0.8333, 0.1747], ["Ga", 0.5, 0.3333, 0.1747], ["Ga", 0.6667, 0.6667, 0.1747], ["Ga", 0.8333, 1.0, 0.1747], ["Ga", 0.6667, 0.1667, 0.1747], ["Ga", 0.8333, 0.5, 0.1747], ["Ga", 0.0, 0.8333, 0.1747], ["Ga", 1.0, 0.3333, 0.1747], ["N", 0.0, 0.5, 0.189], ["N", 0.1667, 0.8333, 0.189], ["N", 0.0, 0.0, 0.189], ["N", 0.1667, 0.3333, 0.189], ["N", 0.3333, 0.6667, 0.189], ["N", 0.3333, 0.1667, 0.189], ["N", 0.5, 0.5, 0.189], ["N", 0.6667, 0.8333, 0.189], ["N", 0.5, 0.0, 0.189], ["N", 0.6667, 0.3333, 0.189], ["N", 0.8333, 0.6667, 0.189], ["N", 0.8333, 0.1667, 0.189], ["Ga", 0.0, 0.5, 0.2329], ["Ga", 0.1667, 0.8333, 0.2329], ["Ga", 0.0, 0.0, 0.2329], ["Ga", 0.1667, 0.3333, 0.2329], ["Ga", 0.3333, 0.6667, 0.2329], ["Ga", 0.3333, 0.1667, 0.2329], ["Ga", 0.5, 0.5, 0.2329], ["Ga", 0.6667, 0.8333, 0.2329], ["Ga", 0.5, 0.0, 0.2329], ["Ga", 0.6667, 0.3333, 0.2329], ["Ga", 0.8333, 0.6667, 0.2329], ["Ga", 0.8333, 0.1667, 0.2329], ["N", 0.1667, 0.6667, 0.2473], ["N", 0.3333, 1.0, 0.2473], ["N", 0.1667, 0.1667, 0.2473], ["N", 0.3333, 0.5, 0.2473], ["N", 0.5, 0.8333, 0.2473], ["N", 0.5, 0.3333, 0.2473], ["N", 0.6667, 0.6667, 0.2473], ["N", 0.8333, 1.0, 0.2473], ["N", 0.6667, 0.1667, 0.2473], ["N", 0.8333, 0.5, 0.2473], ["N", 0.0, 0.8333, 0.2473], ["N", 1.0, 0.3333, 0.2473], ["H", 0.3333, 1.0, 0.2701], ["H", 0.1667, 0.1667, 0.2701], ["H", 0.3333, 0.5, 0.2701], ["H", 0.5, 0.8333, 0.2701], ["H", 0.6667, 0.6667, 0.2701], ["H", 0.6667, 0.1667, 0.2701], ["H", 0.8333, 0.5, 0.2701], ["H", 0.0, 0.8333, 0.2701], ["H", 1.0, 0.3333, 0.2701], ["O", 0.4398, 0.6753, 0.8158], ["O", 0.329, 0.9915, 0.9197], ["O", 0.2942, 0.9766, 0.8012], ["O", 0.504, 0.9901, 0.7681], ["Be", 0.1866, 0.0623, 0.8483], ["Be", 0.5841, 0.7212, 0.751], ["O", 0.8011, 0.1433, 0.9576], ["O", 0.9316, 0.8903, 0.7294], ["O", 0.3269, 0.3388, 0.7717], ["O", 0.5443, 0.5737, 0.7642], ["Ti", 0.668, 0.409, 0.83], ["Be", 0.6238, 0.311, 0.8997], ["O", 0.4691, 0.2894, 0.9102], ["Be", 0.7129, 0.3413, 0.7305], ["O", 0.5944, 0.8145, 0.8635], ["O", 0.4914, 0.4871, 0.6697], ["Be", 0.2417, 0.6982, 0.9438], ["O", 0.9922, 0.534, 0.764], ["N", 0.1727, 0.8717, 0.672], ["Be", 0.1094, 0.5964, 0.8854], ["Be", 0.9416, 0.059, 0.8356], ["O", 0.1932, 0.1916, 0.721], ["O", 0.8774, 0.6444, 0.9553], ["O", 0.5677, 0.0372, 0.8671], ["O", 0.9401, 0.4522, 0.961], ["N", 0.1165, 0.1439, 0.8332], ["Be", 0.3128, 0.4839, 0.89], ["O", 0.6669, 0.8701, 0.9599], ["Be", 0.2239, 0.3052, 0.8416], ["Be", 0.8449, 0.5574, 0.8786], ["Be", 0.5873, 0.7878, 0.8292], ["Be", 0.3905, 0.5356, 0.9364], ["Ti", 0.6559, 0.0947, 0.7917], ["Ti", 0.4698, 0.6447, 0.6887], ["Be", 0.1508, 0.7759, 0.8523], ["Be", 0.2236, 0.7856, 0.7305], ["Ti", 0.2687, 0.6172, 0.8362], ["Be", 0.9975, 0.8133, 0.8733], ["Be", 0.7594, 0.7185, 0.8468], ["Be", 0.9299, 0.2111, 0.7567], ["Be", 0.0583, 0.1043, 0.7967], ["Be", 0.7746, 0.8595, 0.7936], ["Ti", 0.336, 0.0151, 0.6858], ["O", 0.7404, 0.5665, 0.8542], ["O", 0.866, 0.8279, 0.869], ["N", 0.1202, 0.6078, 0.9206], ["O", 0.6892, 0.3902, 0.7627], ["O", 0.0692, 0.2356, 0.7728], ["O", 0.1792, 0.1203, 0.915], ["Be", 0.2942, 0.0825, 0.7779], ["O", 0.8236, 0.246, 0.7752], ["O", 0.3215, 0.6348, 0.6676], ["O", 0.9704, 0.948, 0.6701], ["Be", 0.7636, 0.5079, 0.9407], ["Be", 0.6516, 0.1956, 0.6841], ["Ti", 0.5083, 0.3641, 0.7568], ["Be", 0.8788, 0.1975, 0.7048], ["Be", 0.1531, 0.5898, 0.7781], ["Be", 0.5216, 0.8624, 0.9485], ["O", 0.3497, 0.9498, 0.7226], ["O", 0.1603, 0.3297, 0.6687], ["O", 0.8624, 0.0984, 0.731], ["Be", 0.8401, 0.4095, 0.7795], ["Be", 0.1132, 0.4568, 0.9203], ["Be", 0.4846, 0.3278, 0.9464], ["O", 0.7734, 0.4636, 0.9073], ["Be", 0.3985, 0.2938, 0.8789], ["O", 0.5884, 0.1918, 0.8128], ["N", 0.007, 0.6323, 0.864], ["O", 0.6546, 0.3777, 0.9585], ["Ti", 0.0742, 0.2011, 0.9288], ["Ti", 0.2927, 0.3103, 0.6946], ["Be", 0.0373, 0.9762, 0.9148], ["Be", 0.1272, 0.8874, 0.8081], ["O", 0.4457, 0.6124, 0.9051], ["N", 0.3371, 0.1282, 0.8657], ["O", 0.247, 0.5266, 0.7679], ["O", 0.973, 0.312, 0.9145], ["O", 0.3968, 0.1739, 0.9628], ["N", 0.0632, 0.1758, 0.9688], ["Be", 0.5671, 0.4043, 0.6841], ["O", 0.504, 0.0515, 0.6679], ["Be", 0.5251, 0.7659, 0.8943], ["Be", 0.5749, 0.0338, 0.902], ["O", 0.3346, 0.1839, 0.6705], ["Ti", 0.1363, 0.4793, 0.6904], ["Be", 0.1822, 0.8663, 0.9255], ["N", 0.9094, 0.0107, 0.9183], ["Be", 0.0354, 0.8903, 0.7545], ["O", 0.4828, 0.9748, 0.9624], ["O", 0.717, 0.8508, 0.7609], ["O", 0.6193, 0.1878, 0.7197], ["Be", 0.8343, 0.9493, 0.7379], ["Be", 0.8356, 0.4902, 0.6824], ["Be", 0.6719, 0.9783, 0.854], ["O", 0.1442, 0.0559, 0.7715], ["O", 0.7961, 0.1783, 0.6747], ["O", 0.1867, 0.6234, 0.7184], ["O", 0.4981, 0.3755, 0.7164], ["O", 0.2906, 0.7858, 0.8474], ["O", 0.8439, 0.4649, 0.7161], ["O", 0.6543, 0.191, 0.9141], ["O", 0.3667, 0.688, 0.9576], ["O", 0.8683, 0.6561, 0.6725], ["O", 0.252, 0.4223, 0.8173], ["Be", 0.7907, 0.9939, 0.9428], ["Be", 0.0102, 0.6193, 0.9459], ["O", 0.9983, 0.3534, 0.718], ["O", 0.6951, 0.7414, 0.8178], ["Be", 0.9806, 0.5509, 0.8306], ["O", 0.5277, 0.4182, 0.8108], ["O", 0.3262, 0.3738, 0.8692], ["Ti", 0.4715, 0.1023, 0.847], ["O", 0.3029, 0.4734, 0.7116], ["Be", 0.1985, 0.3802, 0.7827], ["O", 0.1659, 0.7846, 0.9576], ["Ti", 0.9905, 0.8274, 0.6934], ["Ti", 0.442, 0.5182, 0.7985], ["O", 0.0035, 0.4979, 0.6683], ["O", 0.4735, 0.7099, 0.7276], ["O", 0.4596, 0.4612, 0.9565], ["O", 0.0596, 0.8531, 0.9061], ["O", 0.1114, 0.8904, 0.8442], ["O", 0.6056, 0.2959, 0.863], ["Ti", 0.8237, 0.2916, 0.9356], ["O", 0.5455, 0.8921, 0.9142], ["Be", 0.0514, 0.7063, 0.7634], ["O", 0.2308, 0.756, 0.7678], ["O", 0.8351, 0.0461, 0.8597], ["O", 0.1135, 0.5715, 0.8137], ["O", 0.6149, 0.7806, 0.6699], ["O", 0.841, 0.4528, 0.8143], ["O", 0.6403, 0.9611, 0.8171], ["Be", 0.3187, 0.1153, 0.9052], ["Be", 0.8525, 0.9541, 0.8837], ["Be", 0.4135, 0.0529, 0.9488], ["Be", 0.1814, 0.2029, 0.7555], ["Be", 0.3482, 0.8955, 0.7806], ["O", 0.2284, 0.4153, 0.9242], ["O", 0.202, 0.5289, 0.8723], ["O", 0.4215, 0.1697, 0.758], ["O", 0.9021, 0.996, 0.803], ["Be", 0.9768, 0.4816, 0.7307], ["N", 0.675, 0.3594, 0.6707], ["Be", 0.3063, 0.5856, 0.7361], ["O", 0.0789, 0.7892, 0.7315], ["O", 0.0171, 0.796, 0.785], ["Be", 0.4871, 0.0792, 0.7398]]}, "structure_after_r2scan": {"lattice_angstrom": [[9.567, 5.524, 0.0], [-9.567, 5.524, 0.0], [0.0, 0.0, 44.604]], "sites_fractional": [["Ga", 0.9999, 0.5022, 0.627], ["Ga", 0.1655, 0.8378, 0.6302], ["Ga", 0.9957, 0.9959, 0.6301], ["Ga", 0.1639, 0.3327, 0.6269], ["Ga", 0.3322, 0.6684, 0.6265], ["Ga", 0.333, 0.1708, 0.6279], ["Ga", 0.5, 0.5008, 0.6273], ["Ga", 0.6645, 0.8323, 0.6304], ["Ga", 0.5026, 0.0076, 0.6275], ["Ga", 0.6666, 0.3384, 0.6295], ["Ga", 0.8373, 0.667, 0.6304], ["Ga", 0.8282, 0.171, 0.6335], ["N", 0.1671, 0.6718, 0.6144], ["N", 0.3328, 0.0034, 0.6143], ["N", 0.1621, 0.1638, 0.615], ["N", 0.3329, 0.5004, 0.6134], ["N", 0.5004, 0.8373, 0.615], ["N", 0.4982, 0.3348, 0.6136], ["N", 0.6701, 0.6682, 0.6155], ["N", 0.8301, 0.0032, 0.6174], ["N", 0.6695, 0.1722, 0.6144], ["N", 0.8347, 0.5032, 0.6138], ["N", 0.9986, 0.8329, 0.6143], ["N", 0.9959, 0.3313, 0.615], ["Ga", 0.1664, 0.668, 0.5707], ["Ga", 0.3329, 0.0001, 0.5708], ["Ga", 0.1658, 0.1655, 0.5709], ["Ga", 0.3335, 0.4997, 0.5701], ["Ga", 0.5007, 0.8345, 0.5709], ["Ga", 0.5002, 0.3332, 0.5704], ["Ga", 0.6683, 0.6673, 0.5713], ["Ga", 0.8329, 0.0013, 0.5723], ["Ga", 0.6682, 0.1681, 0.5712], ["Ga", 0.8331, 0.5007, 0.5707], ["Ga", 0.9997, 0.8328, 0.5711], ["Ga", 0.9981, 0.332, 0.5711], ["N", 0.0, 0.5, 0.5565], ["N", 0.1667, 0.8333, 0.5565], ["N", 0.0, 0.0, 0.5565], ["N", 0.1667, 0.3333, 0.5565], ["N", 0.3333, 0.6667, 0.5565], ["N", 0.3333, 0.1667, 0.5565], ["N", 0.5, 0.5, 0.5565], ["N", 0.6667, 0.8333, 0.5565], ["N", 0.5, 0.0, 0.5565], ["N", 0.6667, 0.3333, 0.5565], ["N", 0.8333, 0.6667, 0.5565], ["N", 0.8333, 0.1667, 0.5565], ["Ga", 0.0, 0.5, 0.5126], ["Ga", 0.1667, 0.8333, 0.5126], ["Ga", 0.0, 0.0, 0.5126], ["Ga", 0.1667, 0.3333, 0.5126], ["Ga", 0.3333, 0.6667, 0.5126], ["Ga", 0.3333, 0.1667, 0.5126], ["Ga", 0.5, 0.5, 0.5126], ["Ga", 0.6667, 0.8333, 0.5126], ["Ga", 0.5, 0.0, 0.5126], ["Ga", 0.6667, 0.3333, 0.5126], ["Ga", 0.8333, 0.6667, 0.5126], ["Ga", 0.8333, 0.1667, 0.5126], ["N", 0.1667, 0.6667, 0.4982], ["N", 0.3333, 1.0, 0.4982], ["N", 0.1667, 0.1667, 0.4982], ["N", 0.3333, 0.5, 0.4982], ["N", 0.5, 0.8333, 0.4982], ["N", 0.5, 0.3333, 0.4982], ["N", 0.6667, 0.6667, 0.4982], ["N", 0.8333, 1.0, 0.4982], ["N", 0.6667, 0.1667, 0.4982], ["N", 0.8333, 0.5, 0.4982], ["N", 0.0, 0.8333, 0.4982], ["N", 1.0, 0.3333, 0.4982], ["Ga", 0.1667, 0.6667, 0.4544], ["Ga", 0.3333, 1.0, 0.4544], ["Ga", 0.1667, 0.1667, 0.4544], ["Ga", 0.3333, 0.5, 0.4544], ["Ga", 0.5, 0.8333, 0.4544], ["Ga", 0.5, 0.3333, 0.4544], ["Ga", 0.6667, 0.6667, 0.4544], ["Ga", 0.8333, 1.0, 0.4544], ["Ga", 0.6667, 0.1667, 0.4544], ["Ga", 0.8333, 0.5, 0.4544], ["Ga", 0.0, 0.8333, 0.4544], ["Ga", 1.0, 0.3333, 0.4544], ["N", 0.0, 0.5, 0.44], ["N", 0.1667, 0.8333, 0.44], ["N", 0.0, 0.0, 0.44], ["N", 0.1667, 0.3333, 0.44], ["N", 0.3333, 0.6667, 0.44], ["N", 0.3333, 0.1667, 0.44], ["N", 0.5, 0.5, 0.44], ["N", 0.6667, 0.8333, 0.44], ["N", 0.5, 0.0, 0.44], ["N", 0.6667, 0.3333, 0.44], ["N", 0.8333, 0.6667, 0.44], ["N", 0.8333, 0.1667, 0.44], ["Ga", 0.0, 0.5, 0.3961], ["Ga", 0.1667, 0.8333, 0.3961], ["Ga", 0.0, 0.0, 0.3961], ["Ga", 0.1667, 0.3333, 0.3961], ["Ga", 0.3333, 0.6667, 0.3961], ["Ga", 0.3333, 0.1667, 0.3961], ["Ga", 0.5, 0.5, 0.3961], ["Ga", 0.6667, 0.8333, 0.3961], ["Ga", 0.5, 0.0, 0.3961], ["Ga", 0.6667, 0.3333, 0.3961], ["Ga", 0.8333, 0.6667, 0.3961], ["Ga", 0.8333, 0.1667, 0.3961], ["N", 0.1667, 0.6667, 0.3818], ["N", 0.3333, 1.0, 0.3818], ["N", 0.1667, 0.1667, 0.3818], ["N", 0.3333, 0.5, 0.3818], ["N", 0.5, 0.8333, 0.3818], ["N", 0.5, 0.3333, 0.3818], ["N", 0.6667, 0.6667, 0.3818], ["N", 0.8333, 1.0, 0.3818], ["N", 0.6667, 0.1667, 0.3818], ["N", 0.8333, 0.5, 0.3818], ["N", 0.0, 0.8333, 0.3818], ["N", 1.0, 0.3333, 0.3818], ["H", 0.3333, 1.0, 0.3589], ["H", 0.1667, 0.1667, 0.3589], ["H", 0.3333, 0.5, 0.3589], ["H", 0.5, 0.8333, 0.3589], ["H", 0.6667, 0.6667, 0.3589], ["H", 0.6667, 0.1667, 0.3589], ["H", 0.8333, 0.5, 0.3589], ["H", 0.0, 0.8333, 0.3589], ["H", 1.0, 0.3333, 0.3589], ["Ga", 0.9915, 0.4885, 0.002], ["Ga", 0.1679, 0.8301, 0.9995], ["Ga", 0.0132, 0.023, 0.9993], ["Ga", 0.1602, 0.3154, 0.9996], ["Ga", 0.3365, 0.6664, 0.0003], ["Ga", 0.342, 0.1657, 0.0022], ["Ga", 0.4944, 0.494, 0.9975], ["Ga", 0.6692, 0.8337, 0.0003], ["Ga", 0.5019, 0.9974, 0.0028], ["Ga", 0.6653, 0.3402, 0.9997], ["Ga", 0.84, 0.6663, 0.9963], ["Ga", 0.8324, 0.1626, 0.0001], ["N", 0.1635, 0.6601, 0.0135], ["N", 0.3317, 0.9929, 0.0154], ["N", 0.1813, 0.1671, 0.0179], ["N", 0.327, 0.4935, 0.0125], ["N", 0.5019, 0.8297, 0.016], ["N", 0.5025, 0.3375, 0.0156], ["N", 0.6682, 0.6628, 0.011], ["N", 0.8361, 0.9997, 0.0147], ["N", 0.6683, 0.1715, 0.0137], ["N", 0.8334, 0.5025, 0.0152], ["N", 0.0025, 0.8408, 0.0107], ["N", 0.9986, 0.3273, 0.0148], ["Ga", 0.1666, 0.6659, 0.0579], ["Ga", 0.3324, 0.9991, 0.0587], ["Ga", 0.1685, 0.1667, 0.0598], ["Ga", 0.3324, 0.4984, 0.0572], ["Ga", 0.5003, 0.8327, 0.0589], ["Ga", 0.5004, 0.3344, 0.0585], ["Ga", 0.667, 0.6653, 0.0566], ["Ga", 0.8338, 0.0, 0.0582], ["Ga", 0.6674, 0.1684, 0.0579], ["Ga", 0.8326, 0.5005, 0.0583], ["Ga", 1.0, 0.8348, 0.0566], ["Ga", 0.0, 0.3324, 0.0584], ["N", 0.0, 0.5, 0.0726], ["N", 0.1667, 0.8333, 0.0726], ["N", 0.0, 0.0, 0.0726], ["N", 0.1667, 0.3333, 0.0726], ["N", 0.3333, 0.6667, 0.0726], ["N", 0.3333, 0.1667, 0.0726], ["N", 0.5, 0.5, 0.0726], ["N", 0.6667, 0.8333, 0.0726], ["N", 0.5, 0.0, 0.0726], ["N", 0.6667, 0.3333, 0.0726], ["N", 0.8333, 0.6667, 0.0726], ["N", 0.8333, 0.1667, 0.0726], ["Ga", 0.0, 0.5, 0.1165], ["Ga", 0.1667, 0.8333, 0.1165], ["Ga", 0.0, 0.0, 0.1165], ["Ga", 0.1667, 0.3333, 0.1165], ["Ga", 0.3333, 0.6667, 0.1165], ["Ga", 0.3333, 0.1667, 0.1165], ["Ga", 0.5, 0.5, 0.1165], ["Ga", 0.6667, 0.8333, 0.1165], ["Ga", 0.5, 0.0, 0.1165], ["Ga", 0.6667, 0.3333, 0.1165], ["Ga", 0.8333, 0.6667, 0.1165], ["Ga", 0.8333, 0.1667, 0.1165], ["N", 0.1667, 0.6667, 0.1308], ["N", 0.3333, 1.0, 0.1308], ["N", 0.1667, 0.1667, 0.1308], ["N", 0.3333, 0.5, 0.1308], ["N", 0.5, 0.8333, 0.1308], ["N", 0.5, 0.3333, 0.1308], ["N", 0.6667, 0.6667, 0.1308], ["N", 0.8333, 1.0, 0.1308], ["N", 0.6667, 0.1667, 0.1308], ["N", 0.8333, 0.5, 0.1308], ["N", 0.0, 0.8333, 0.1308], ["N", 1.0, 0.3333, 0.1308], ["Ga", 0.1667, 0.6667, 0.1747], ["Ga", 0.3333, 1.0, 0.1747], ["Ga", 0.1667, 0.1667, 0.1747], ["Ga", 0.3333, 0.5, 0.1747], ["Ga", 0.5, 0.8333, 0.1747], ["Ga", 0.5, 0.3333, 0.1747], ["Ga", 0.6667, 0.6667, 0.1747], ["Ga", 0.8333, 1.0, 0.1747], ["Ga", 0.6667, 0.1667, 0.1747], ["Ga", 0.8333, 0.5, 0.1747], ["Ga", 0.0, 0.8333, 0.1747], ["Ga", 1.0, 0.3333, 0.1747], ["N", 0.0, 0.5, 0.189], ["N", 0.1667, 0.8333, 0.189], ["N", 0.0, 0.0, 0.189], ["N", 0.1667, 0.3333, 0.189], ["N", 0.3333, 0.6667, 0.189], ["N", 0.3333, 0.1667, 0.189], ["N", 0.5, 0.5, 0.189], ["N", 0.6667, 0.8333, 0.189], ["N", 0.5, 0.0, 0.189], ["N", 0.6667, 0.3333, 0.189], ["N", 0.8333, 0.6667, 0.189], ["N", 0.8333, 0.1667, 0.189], ["Ga", 0.0, 0.5, 0.2329], ["Ga", 0.1667, 0.8333, 0.2329], ["Ga", 0.0, 0.0, 0.2329], ["Ga", 0.1667, 0.3333, 0.2329], ["Ga", 0.3333, 0.6667, 0.2329], ["Ga", 0.3333, 0.1667, 0.2329], ["Ga", 0.5, 0.5, 0.2329], ["Ga", 0.6667, 0.8333, 0.2329], ["Ga", 0.5, 0.0, 0.2329], ["Ga", 0.6667, 0.3333, 0.2329], ["Ga", 0.8333, 0.6667, 0.2329], ["Ga", 0.8333, 0.1667, 0.2329], ["N", 0.1667, 0.6667, 0.2473], ["N", 0.3333, 1.0, 0.2473], ["N", 0.1667, 0.1667, 0.2473], ["N", 0.3333, 0.5, 0.2473], ["N", 0.5, 0.8333, 0.2473], ["N", 0.5, 0.3333, 0.2473], ["N", 0.6667, 0.6667, 0.2473], ["N", 0.8333, 1.0, 0.2473], ["N", 0.6667, 0.1667, 0.2473], ["N", 0.8333, 0.5, 0.2473], ["N", 0.0, 0.8333, 0.2473], ["N", 1.0, 0.3333, 0.2473], ["H", 0.3333, 1.0, 0.2701], ["H", 0.1667, 0.1667, 0.2701], ["H", 0.3333, 0.5, 0.2701], ["H", 0.5, 0.8333, 0.2701], ["H", 0.6667, 0.6667, 0.2701], ["H", 0.6667, 0.1667, 0.2701], ["H", 0.8333, 0.5, 0.2701], ["H", 0.0, 0.8333, 0.2701], ["H", 1.0, 0.3333, 0.2701], ["O", 0.4398, 0.6719, 0.8162], ["O", 0.3256, 0.9888, 0.9194], ["O", 0.2902, 0.9773, 0.801], ["O", 0.5008, 0.9902, 0.7684], ["Be", 0.1828, 0.0597, 0.848], ["Be", 0.5835, 0.7196, 0.7512], ["O", 0.7972, 0.1402, 0.9577], ["O", 0.9305, 0.8914, 0.729], ["O", 0.3248, 0.3381, 0.7719], ["O", 0.5431, 0.5722, 0.7646], ["Ti", 0.6651, 0.406, 0.83], ["Be", 0.6201, 0.3079, 0.8996], ["O", 0.4663, 0.2882, 0.9101], ["Be", 0.7107, 0.3423, 0.7307], ["O", 0.592, 0.8113, 0.8638], ["O", 0.4906, 0.4884, 0.6698], ["Be", 0.2374, 0.6976, 0.9442], ["O", 0.9907, 0.5339, 0.764], ["N", 0.1746, 0.8731, 0.6723], ["Be", 0.1066, 0.5961, 0.8858], ["Be", 0.9378, 0.0603, 0.8353], ["O", 0.1911, 0.1938, 0.7209], ["O", 0.8729, 0.6406, 0.9554], ["O", 0.5614, 0.0327, 0.8675], ["O", 0.9365, 0.4476, 0.9611], ["N", 0.1125, 0.1418, 0.8333], ["Be", 0.3075, 0.4815, 0.8898], ["O", 0.6617, 0.8661, 0.9602], ["Be", 0.2194, 0.3032, 0.8416], ["Be", 0.8414, 0.5549, 0.8786], ["Be", 0.5866, 0.7851, 0.8295], ["Be", 0.3867, 0.5247, 0.9355], ["Ti", 0.6533, 0.0931, 0.7918], ["Ti", 0.471, 0.6473, 0.6887], ["Be", 0.1497, 0.775, 0.8519], ["Be", 0.2231, 0.7876, 0.7306], ["Ti", 0.2683, 0.6174, 0.8362], ["Be", 0.9945, 0.8078, 0.8731], ["Be", 0.7589, 0.7168, 0.8466], ["Be", 0.9262, 0.208, 0.7578], ["Be", 0.0558, 0.1054, 0.7966], ["Be", 0.7745, 0.8608, 0.7934], ["Ti", 0.3381, 0.0169, 0.6859], ["O", 0.7377, 0.564, 0.8542], ["O", 0.8638, 0.8252, 0.8692], ["N", 0.116, 0.6051, 0.9211], ["O", 0.6877, 0.391, 0.763], ["O", 0.068, 0.2369, 0.7729], ["O", 0.1729, 0.1159, 0.914], ["Be", 0.2912, 0.0839, 0.7779], ["O", 0.8217, 0.2457, 0.7757], ["O", 0.3228, 0.6371, 0.6677], ["O", 0.9731, 0.951, 0.6702], ["Be", 0.759, 0.5043, 0.9406], ["Be", 0.652, 0.1964, 0.6842], ["Ti", 0.5071, 0.3648, 0.7566], ["Be", 0.8797, 0.1992, 0.705], ["Be", 0.1512, 0.5903, 0.7782], ["Be", 0.5155, 0.858, 0.9488], ["O", 0.3477, 0.9521, 0.723], ["O", 0.1613, 0.3339, 0.6686], ["O", 0.8615, 0.0995, 0.7313], ["Be", 0.8393, 0.409, 0.7799], ["Be", 0.1091, 0.454, 0.9205], ["Be", 0.4804, 0.3233, 0.9462], ["O", 0.7704, 0.4608, 0.9073], ["Be", 0.394, 0.292, 0.879], ["O", 0.587, 0.1914, 0.8129], ["N", 0.0047, 0.6328, 0.8642], ["O", 0.6513, 0.374, 0.9585], ["Ti", 0.0679, 0.1951, 0.9283], ["Ti", 0.2916, 0.3122, 0.6945], ["Be", 0.0314, 0.9713, 0.9142], ["Be", 0.1228, 0.8867, 0.8078], ["O", 0.442, 0.6084, 0.9053], ["N", 0.3343, 0.127, 0.8655], ["O", 0.2466, 0.5277, 0.7682], ["O", 0.9688, 0.3091, 0.9146], ["O", 0.3917, 0.1705, 0.9626], ["N", 0.0633, 0.1737, 0.9686], ["Be", 0.5643, 0.4025, 0.6839], ["O", 0.504, 0.0504, 0.6681], ["Be", 0.5225, 0.7623, 0.8946], ["Be", 0.5697, 0.03, 0.9023], ["O", 0.3356, 0.1859, 0.6706], ["Ti", 0.1376, 0.4829, 0.6904], ["Be", 0.1782, 0.8639, 0.9253], ["N", 0.9038, 0.0065, 0.9183], ["Be", 0.0334, 0.8904, 0.754], ["O", 0.4794, 0.974, 0.9624], ["O", 0.7162, 0.8497, 0.7608], ["O", 0.6177, 0.1886, 0.7201], ["Be", 0.8324, 0.9495, 0.7377], ["Be", 0.8341, 0.4899, 0.6825], ["Be", 0.6671, 0.9759, 0.8542], ["O", 0.1414, 0.0563, 0.771], ["O", 0.7961, 0.1796, 0.675], ["O", 0.1907, 0.6272, 0.7185], ["O", 0.4968, 0.3754, 0.7163], ["O", 0.2905, 0.7866, 0.847], ["O", 0.8419, 0.4642, 0.7163], ["O", 0.6498, 0.1876, 0.9141], ["O", 0.363, 0.6914, 0.9582], ["O", 0.8682, 0.6576, 0.6726], ["O", 0.2475, 0.4203, 0.8175], ["Be", 0.7833, 0.9889, 0.9426], ["Be", 0.0058, 0.6176, 0.9458], ["O", 0.9994, 0.3562, 0.7178], ["O", 0.6979, 0.7443, 0.8179], ["Be", 0.9787, 0.5501, 0.8309], ["O", 0.5241, 0.4173, 0.8115], ["O", 0.3214, 0.3715, 0.8692], ["Ti", 0.4685, 0.1005, 0.8469], ["O", 0.3027, 0.4751, 0.7117], ["Be", 0.1959, 0.3805, 0.7828], ["O", 0.1615, 0.7846, 0.9577], ["Ti", 0.9894, 0.8285, 0.6934], ["Ti", 0.4374, 0.5139, 0.7985], ["O", 0.0041, 0.5006, 0.6685], ["O", 0.4737, 0.7093, 0.7279], ["O", 0.4551, 0.4559, 0.9566], ["O", 0.0556, 0.8494, 0.9061], ["O", 0.1082, 0.8877, 0.8438], ["O", 0.603, 0.2931, 0.8632], ["Ti", 0.8196, 0.289, 0.9356], ["O", 0.5428, 0.889, 0.9145], ["Be", 0.0492, 0.7067, 0.7633], ["O", 0.2286, 0.7567, 0.768], ["O", 0.8306, 0.0444, 0.8598], ["O", 0.1118, 0.5724, 0.8139], ["O", 0.6169, 0.7831, 0.6702], ["O", 0.84, 0.4514, 0.8146], ["O", 0.6338, 0.9584, 0.8175], ["Be", 0.3124, 0.1103, 0.9044], ["Be", 0.8466, 0.9493, 0.8832], ["Be", 0.4086, 0.0501, 0.9486], ["Be", 0.1797, 0.204, 0.7553], ["Be", 0.3451, 0.8964, 0.7809], ["O", 0.2238, 0.4117, 0.9241], ["O", 0.2001, 0.5295, 0.8724], ["O", 0.4198, 0.1707, 0.7584], ["O", 0.8981, 0.0012, 0.8024], ["Be", 0.9738, 0.4796, 0.7308], ["N", 0.6738, 0.3587, 0.6709], ["Be", 0.3065, 0.5866, 0.7361], ["O", 0.078, 0.7896, 0.7313], ["O", 0.0129, 0.7958, 0.7846], ["Be", 0.4854, 0.0807, 0.7401]]}, "definitions": "The barrier for holes is the channel's valence edge less the insulator's, and that for electrons is the insulator's conduction edge less the channel's. By our own rule, the glass's valence edge passes over one filled level for every 20 anions, which in oxides usually puts it 0.2 to 0.7 eV under the highest, and with nitrogen can put it further. Its conduction edge passes over up to as many empty levels that are spread over fewer than ten atoms.", "run_times": ["r²SCAN and HSE06 on the channel's crystal (4 atoms): 11 s on 16 vCPUs (Intel Xeon).", "melt, quench and vibrations of the glass with PET-MAD, 6 runs (139 atoms): 2,732 to 3,923 s each on 4 vCPUs (AMD EPYC, Intel Xeon).", "r²SCAN relaxation of the glass in the DFT code, 6 runs (139 atoms): 199 to 431 s each on 16 vCPUs (AMD EPYC, Intel Xeon).", "levels of the glass in the DFT code, once with HSE06 and twice with dielectric-dependent PBE0, 6 runs (139 atoms): 222 to 507 s each on 16 vCPUs (AMD EPYC, Intel Xeon).", "melt and quench of the insulator on the channel with PET-MAD, 10 runs (316 atoms): 957 to 1,997 s each on 16 vCPUs (AMD EPYC, Intel Xeon).", "r²SCAN relaxation of the stack in the DFT code, 10 runs (406 atoms): 292 to 930 s each on 16 vCPUs (AMD EPYC, Intel Xeon)."]}